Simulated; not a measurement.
{"property": "adsorption energy", "adsorbate": "Hhfac", "adsorbate_name": "hexafluoroacetylacetone (enol)", "adsorbate_formula": "C5H2F6O2", "surface": "bare NiSi(010), in the setting Pnma, whose b is the shortest axis", "series": ["Adsorption of the β-diketones on bare NiSi(010), in the setting Pnma, whose b is the shortest axis, changing the end groups", "Adsorption of Hhfac on bare silicides and aluminides, changing the compound"], "definition": "The energy of the slab with one adsorbate, less those of the relaxed clean slab and the free adsorbate, so that a negative one means binding. It has no zero-point, thermal or spin–orbit term.", "method": "Plane-wave PAW DFT, with a dipole correction and Gaussian smearing of 0.2 eV, extrapolated to none. r²SCAN+rVV10 relaxed the slabs at a cutoff of 570 eV with a shifted 2×2 mesh, and their energies are single points with a shifted 3×3 mesh. rev-vdW-DF2 and vdW-DF2 each relaxed the lowest structure and its references again, with no search of its own (so a looser form may be lower in it) and with the slab scaled to its own lattice, at 510 eV (570 for vdW-DF2). The free adsorbate is in a box, at Γ with 0.01 eV of smearing, relaxed from a conformer that the learned potential OrbMol chose. The DFT code's cutoffs are the middle of a smooth edge, and its single points have its search for lower electronic states. The slab's runs have no spin.", "slab": "The slab was cut from the bulk crystal, with 5 atomic layers. The lowest 2 are held at the bulk's places. Its cell has 40 Ni and 40 Si, and one adsorbate on one side, which is 0.89 per nm².", "search": "The learned potential PET-MAD with D3 and another learned potential proposed poses from 240 starts and 48 further moves. DFT took a few steps in 10 trials, and went on to relax 3. The search was for the whole molecule, and didn't look for its reactions, whose products may lie much lower. Starts were put in contact, so a barrier may lie between the gas and a structure here.", "known_errors": "This sort of face wasn't checked against measurements. On others r²SCAN+rVV10 mostly bound small adsorbates too strongly, with mean errors of 23% for atoms, radicals and CO on bare metals, 31% for other molecules there and 41% on bare conducting compounds. Against the RPA on its own structures, on Cu, Ru, Mo and TiN, r²SCAN+rVV10 bound molecules more strongly by 0.42 eV on average (44%, in 38 cases), and atoms and radicals by 0.45 eV (12%, in 17). rev-vdW-DF2 did so by 21% and 13%. In 70 random cases, two searches that were at least as thorough as this one differed by over 0.05 eV in five (by up to 1.2 eV, or about 50%), and in a sixth only one of them found a minimum with the molecule whole. So a lower structure is missed in a few per cent or more. In 25 cases, 1.3 to 2 times the area moved the energy by 0.02 eV on average (1%), and 0.19 at most. On ten metallic faces two more held layers moved CO's and O's energies by 0.06 eV on average (2%), and by 0.13 at most.", "notes": ["This five-layer slab takes a (1×2) distortion of up to 0.5 Å, which is calculated and not a measured one, and an adsorbate can change it.", "The energies here count from a higher, metastable form."], "doubts": ["Some of these results are doubtful; see the notes after them."], "adsorption_energy_eV": {"r²SCAN+rVV10": -3.09, "rev-vdW-DF2": -2.57, "vdW-DF2": -1.14}, "agreement": "The 3 functionals agree on the sign. They span 1.95 eV, or 63% of r²SCAN+rVV10's value.", "log10_of_the_desorption_rate_per_s": {"about": "Only an estimate, which takes the binding energy for the barrier. Its prefactor of 1e16 per second is assumed, and could be off by two or three powers of ten. Each 0.1 eV of error in the energy is about another, and r²SCAN+rVV10 mostly binds too strongly, so the true rate is probably higher, and may lie outside the range. A reaction may come first.", "150 °C": {"r²SCAN+rVV10": -21, "range_over_the_functionals": [-21, 2]}, "300 °C": {"r²SCAN+rVV10": -11, "range_over_the_functionals": [-11, 6]}}, "in_r²SCAN+rVV10": {"geometry": {"about": "A bond here is a distance within 0.4 Å of the sum of two covalent radii, or 0.3 Å with H.", "binding": "2 of its O are each bonded to 1 Si of the surface; 2 of its C are each bonded to 1 Ni of the surface; 1 of its C is bonded to 1 Si of the surface.", "bonds_to_the_surface": {"adsorbate O (which had bonds to 1 C) to surface Si": {"ang": [1.77], "bond_index_ICOBI": [0.57]}, "adsorbate C (which had bonds to 2 C and 1 O) to surface Ni": {"ang": [2.01], "bond_index_ICOBI": [0.29]}, "adsorbate O (which had bonds to 1 C and 1 H) to surface Si": {"ang": [1.83], "bond_index_ICOBI": [0.48]}, "adsorbate C (which had bonds to 2 C and 1 H) to surface Ni": {"ang": [2.09], "bond_index_ICOBI": [0.33]}, "adsorbate C (which had bonds to 2 C and 1 O) to surface Si": {"ang": [2.08], "bond_index_ICOBI": [0.69]}}, "height_of_its_lowest_O_over_the_outermost_Ni_and_Si_ang": 1.52, "its_most_changed_bonds_free_and_adsorbed_ang": {"C–O": [[1.233, 1.427], [1.307, 1.49]], "C–C": [[1.363, 1.502], [1.541, 1.511], [1.428, 1.411], [1.518, 1.527]], "O–H": [[1.011, 1.037]]}, "largest_move_in_the_slab_but_for_H_ang": {"Si": 0.3}, "shortest_distance_to_its_periodic_images_ang": 4.66}, "parts_of_the_energy_eV": {"straining_the_slab": 0.48, "straining_the_adsorbate": 3.66, "between_its_periodic_images_without_the_slab": -0.01, "joining_the_two_in_those_shapes": -7.22}, "rVV10's_term_within_the_whole_eV": -0.72, "bader_charges_e": {"net_on_the_adsorbate's_atoms": -1.9, "at_its_closest_bonds_before_and_after": {"adsorbate O (which had bonds to 1 C)": [-1.15, -1.32], "adsorbate O (which had bonds to 1 C and 1 H)": [-1.16, -1.3], "adsorbate C (which had bonds to 2 C and 1 H)": [0.01, -0.11], "surface Ni": [-0.53, -0.23]}}, "dipole_of_the_free_adsorbate_debye": 0.79, "work_function_clean_and_covered_eV": [4.81, 4.97], "d_band_centre_of_the_clean_site_from_the_fermi_level_eV": {"Ni": -1.97}, "other_relaxed_structures": [{"binding": "2 of its O are each bonded to 1 Si of the surface; 2 of its C are each bonded to 1 Ni of the surface; 1 of its C is bonded to 1 Si of the surface.", "closest_bonds": ["adsorbate O (which had bonds to 1 C) to surface Si, 1.72 Å", "adsorbate C (which had bonds to 2 C and 1 H) to surface Ni, 2.06 Å"], "energy_from_the_same_zero_eV": -2.96}, {"binding": "1 of its O is bonded to 1 Si of the surface; 1 of its C is bonded to 1 Si of the surface. Within the adsorbate 1 O–H bond opened and 1 O–H bond formed.", "closest_bonds": ["adsorbate O (which had bonds to 1 C and 1 H) to surface Si, 1.69 Å", "adsorbate C (which had bonds to 2 C and 1 O) to surface Si, 1.98 Å"], "energy_from_the_same_zero_eV": -2.87}], "structure": {"about": "In Å, from the slab's nearest atom, with z along the outward normal.", "cell_ang": [[10.179, 0.0, 0.0], [0.0, 11.095, 0.0], [0.0, 0.0, 28.0]], "adsorbate": ["O -0.40 -0.43 1.67", "C -1.16 0.74 1.95", "C -2.57 0.73 1.85", "C -3.44 -0.47 1.63", "O -2.56 -1.66 1.46", "C -4.23 -0.81 2.89", "F -5.07 0.20 3.19", "F -3.45 -1.01 3.95", "F -4.96 -1.92 2.71", "C -0.49 1.60 2.99", "F -0.48 0.95 4.17", "F 0.79 1.87 2.69", "F -1.14 2.76 3.18", "H -3.08 1.53 2.39", "H -1.59 -1.34 1.66"], "nearest_atoms_of_the_slab": ["Si 0.00 0.00 0.00", "Si -2.57 -2.61 -0.11", "Ni -1.65 1.59 0.19", "Si -4.74 -0.02 0.08", "Ni -4.10 2.30 -0.19", "Ni 0.96 2.16 -0.19", "Ni -1.49 -0.99 -1.53", "Ni -4.02 -1.57 -1.52", "Ni -4.19 -4.15 -0.06", "Si -3.03 0.70 -1.52", "Si -2.36 3.83 -0.10", "Ni 1.06 -1.58 -1.40", "Ni -1.61 -4.79 -0.17", "Ni -6.57 1.40 -0.05", "Si -0.57 -3.18 -1.47", "Si -7.52 -2.63 0.00", "Si 2.78 3.61 -0.10"]}}, "as_the_other_functionals_relaxed_it": {"rev-vdW-DF2": {"lattice_longer_by_percent": 0.9, "binding": "2 of its C are each bonded to 1 Ni of the surface; 2 of its O are each bonded to 1 Si of the surface; 1 of its C is bonded to 1 Si of the surface. Within the slab 2 Ni–Si bonds formed.", "bond_from_its_C_to_Ni_ang": 2.02, "clean_slab's_largest_move_from_r²SCAN+rVV10's_scaled_one_ang": 0.5}, "vdW-DF2": {"lattice_longer_by_percent": 4.0, "bond_from_its_O_to_Si_ang": 1.8, "clean_slab's_largest_move_from_r²SCAN+rVV10's_scaled_one_ang": 0.5}}, "orbital_levels_from_the_vacuum_eV": {"about": "An empty level within 1.2 eV of the vacuum is left out.", "r²SCAN+rVV10": {"free_adsorbate": {"highest_filled": -7.6, "lowest_empty": -3.84}}}, "notes_on_the_results": {"doubts": ["In rev-vdW-DF2 an atom of the slab far from the adsorbate moved by 0.4 Å, so that value may depend on the size of the cell, and compare two forms of the slab."]}, "runs_below": "They are those on the slab with its adsorbate, and any that ran out of memory. The references' had like inputs, and are left out with their warnings. The first steps were stopped after six on purpose, which the DFT code can call a failure.", "run_times": ["relaxations with a learned potential, and not DFT (95 atoms): 45 s on one shared H100.", "search for poses with the learned potential PET-MAD-S 1.6.0 and D3 (95 atoms): 1,728 s on 16 vCPUs (Intel Xeon).", "r²SCAN+rVV10 first steps from several poses in the DFT code, 3 runs (95 atoms): 675 to 1,002 s each on 8 vCPUs (AMD EPYC, Intel Xeon).", "r²SCAN+rVV10 relaxation, 2 runs (95 atoms): 79 to 112 s each on 8 vCPUs (AMD EPYC).", "run in the DFT code that needed more memory: 496 s on 8 vCPUs (AMD EPYC).", "r²SCAN+rVV10 single point (95 atoms): 488 s on 16 vCPUs (AMD EPYC).", "r²SCAN+rVV10 single point, 2 runs (95 atoms): 371 to 599 s each on 8 vCPUs (AMD EPYC).", "rev-vdW-DF2 relaxation (95 atoms): 300 s on 8 vCPUs (Intel Xeon).", "rev-vdW-DF2 single point (95 atoms): 115 s on 8 vCPUs (AMD EPYC).", "vdW-DF2 relaxation (95 atoms): 319 s on 8 vCPUs (AMD EPYC).", "vdW-DF2 single point (95 atoms): 312 s on 8 vCPUs (Intel Xeon)."]}